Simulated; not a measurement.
{"formula": "Sc2RuAu", "space_group": "P4/mmm", "property": "surface energy and work function", "of": {"face": "(1 0 1)", "terminations": ["Ru, with Sc at 0.79 Å beneath it as cut", "Sc, with Au at 0.68 Å beneath it as cut"]}, "method": {"name": "r²SCAN on a slab", "program": "dft", "known_error": "In our r²SCAN tests, work functions were 0.2 eV too low on average and up to 0.7 (37 faces of 16 crystals), and five elements' mean surface energies within 21% of measurement; compounds' are untested."}, "notes": ["The surface stress is rough: in our test on one face of a metal, it went from 0.8 to 1.9 N/m with the mesh and the thickness.", "The slab's two sides differ, so its energy and stress are their means, and any pair of numbers is in the order of the terminations.", "The slab is bare and stoichiometric. A learned potential (PET-OMat) chose its cut and starting positions, from which r²SCAN relaxed it, with its middle held. A reconstruction may have been missed, and no other thickness was tried.", "The values leave out spin–orbit coupling."], "structure": {"cell": {"a": 3.27, "c": 6.651}, "sites": [["Sc", "2g", 0, 0, 0.2302], ["Ru", "1c", 0.5, 0.5, 0], ["Au", "1d", 0.5, 0.5, 0.5]], "relaxed_in": "r²SCAN", "starting_structure": "a calculated one from the Alexandria database", "slab": {"atoms": 20, "thickness_A": 14.7, "surface_cell": {"a": 3.27, "b": 7.41, "gamma": 90.0}}}, "values": {"mean_surface_energy_J_per_m2": 1.76, "work_function_eV": [3.72, 3.12], "mean_tensile_surface_stress_averaged_over_directions_N_per_m": 0.6, "outer_atoms_move_out_from_slab_middle_A": [{"Ru": -0.35}, {"Sc": -0.16}]}, "ground_state": {"method": "r²SCAN", "program": "dft", "energy_above_hull_meV_per_atom": 0, "magnetic_order": "none"}, "notes_on_the_results": {"notes": ["The cut breaks 16.5 Sc–Au (2.93 Å), 16.5 Sc–Ru (2.77 Å), 12.4 Sc–Sc (3.27 to 3.59 Å), 4.1 Au–Au (3.27 Å) and 4.1 Ru–Au (3.33 Å) bonds per nm², for the two new faces together.", "Another cut of this face gives 1.68 J/m²."]}, "run_times": {"this_property": ["The learned potential PET-OMat, first guess at the structure, which DFT may not use (4 atoms): 10 s on 4 vCPUs (Intel Xeon).", "The learned potential PET-OMat, screening and relaxations of candidate slabs, 3 runs (at most 112 atoms): from 23 s (1 face) to 1.9 min (14 faces) on 16 vCPUs, summing to 2.8 min.", "r²SCAN relaxation in a fixed cell (8 atoms, 144 k-points, cell with vacuum, 4 steps): 20 s on 4 vCPUs (AMD EPYC).", "r²SCAN relaxation in a fixed cell, 5 runs (cell with vacuum): from 83 s (20 atoms, 72 k-points, 5 steps) to 2.9 min (40 atoms, 36 k-points, 5 steps) on 16 vCPUs (Intel Xeon), summing to 9.9 min.", "r²SCAN single point, 5 runs: from 29 s (4 atoms, 2,890 k-points) to 79 s (8 atoms, 1,700 k-points) on 4 vCPUs (Intel Xeon), summing to 4.6 min.", "r²SCAN single point, 7 runs: from 18 s (8 atoms, 1,620 k-points) to 2.4 min (40 atoms, 81 k-points, cell with vacuum) on 16 vCPUs, summing to 8.8 min.", "Together these used 6.1 vCPU-hours.", "These runs were for 6 cuts of its faces together."]}}